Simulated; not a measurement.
{"formula": "GaAlAs2", "space_group": "P-4m2", "property": "a dopant's or impurity's charge states, levels and formation energy", "of": {"defect": "Re on Al's site"}, "series": ["Guests on Al's site in GaAlAs2 (P-4m2)", "Re on Al's site in different crystals"], "results": {"r²SCAN": {"method": {"name": "r²SCAN supercell at one k-point, searched from several starting structures in PBEsol, corrected for its size, and set against HSE06's band edges, with the energies of the states that are stable or nearly so from a larger supercell of 96 atoms at four k-points", "program": "VASP 6.6.1 for the supercells and the alignment of the band edges, and our DFT code for the host's permittivities, gap in HSE06 and competing phases, with our own scripts for the search, the relaxations and the size correction", "known_error": "As it's run here, against 33 measured levels of 4d and 5d metals on a site (21 in Si or Ge), this method was 0.18 eV off on average, or 14% of the gap (35% at worst), and mostly too high, where guessing mid-gap is 26% off. Any that it didn't find in the gap (5) count as at its edge. That passed our mark. The tests of the method as it's run here weren't blind: the calculation, and our rules for which values count, were refined after results on those cases had been seen, though nothing was fitted to them. Formation energies were checked only for 8 interstitial 3d metals in Si, and were 0.43 eV (16%) from measured ones on average, and mostly too low.", "formation_energies": "They are VASP's, all raised by 0.03 eV, which is our DFT code's difference from it on single points at a charge of 0, each with its own elements. That is because VASP's PAW files here are lighter."}, "values": {"host_band_gap_in_HSE06_eV": 1.85, "stable_charges": [2, 1, 0, -1], "transition_levels": [{"charges": "+2/+1", "above_valence_band_eV": 0.12, "below_conduction_band_eV": 1.72}, {"charges": "+1/0", "above_valence_band_eV": 0.59, "below_conduction_band_eV": 1.26}, {"charges": "0/-1", "above_valence_band_eV": 1.77, "below_conduction_band_eV": 0.08}], "formation_energy_with_fermi_level_at_valence_band_top_eV": {"+3": 2.46, "+2": 1.81, "+1": 1.94, "0": 2.52, "-1": 4.29, "-2": 6.56, "-3": 8.89}, "formation_energy_with_fermi_level_in_mid_gap_eV": 2.52, "growth_for_these_energies": {"favours_the_defect": "most", "chemical_potentials_from_elements_at_0_K_eV": {"Re": 0.0, "Al": -1.09}, "in_equilibrium_with": ["elemental Re", "solid Re₆As₁₃ (structure by analogy)", "solid AlAs from the Materials Project"]}, "unpaired_electrons": {"+2": 2, "+1": 1, "0": 0, "-1": 1}, "capture_of_a_carrier": {"check_of_the_relaxation_energy": {"method": "r²SCAN in VASP, on its own structures, corrected for each cell's size", "in_the_first_supercell_at_one_k_point_eV": 0.09, "in_96_atoms_with_four_k_points_eV": 0.08}, "charge_before": 1, "captures": "electron", "zero_phonon_line_eV": 1.26, "relaxation_energy_eV": 0.09, "mean_phonon_energy_meV": null, "huang_rhys_factor": null, "classical_barrier_to_nonradiative_capture_eV": null, "emission_peak_if_radiative_eV": 1.16, "emission_width_at_300_K_eV": 0.16}}, "bader_charges": {"method": "Bader's partition of r²SCAN's density in our DFT code, on VASP's structures and spins, in units of e. They are usually much smaller than formal charges.", "by_the_cell's_charge": {"+2": {"guest": 0.57, "atom_that_it_replaces": 2.11, "nearest_neighbours": [{"element": "As", "count": 4, "mean_charge": -0.87, "in_the_perfect_crystal": -1.45}]}, "+1": {"guest": 0.5, "atom_that_it_replaces": 2.11, "nearest_neighbours": [{"element": "As", "count": 4, "mean_charge": -0.91, "in_the_perfect_crystal": -1.45}]}, "0": {"guest": 0.41, "atom_that_it_replaces": 2.11, "nearest_neighbours": [{"element": "As", "count": 4, "mean_charge": -0.96, "in_the_perfect_crystal": -1.45}]}, "−1": {"guest": 0.32, "atom_that_it_replaces": 2.11, "nearest_neighbours": [{"element": "As", "count": 4, "mean_charge": -1.01, "in_the_perfect_crystal": -1.45}]}}}, "second_code": {"method": "Our DFT code repeated the stable states in r²SCAN as single points on VASP's structures and spins, with its own PAW files and its own energies of the elements. It then searched each for a lower electronic state, with the spin free and the atoms held. The structures, the band edges, any change in a larger supercell and any hydrogen-like estimate are taken from the first calculation, so those aren't checked.", "levels_above_valence_band": {"(+2/+1)": {"VASP_eV": 0.12, "dft_eV": 0.13, "difference_as_percent_of_the_gap": 0.5}, "(+1/0)": {"VASP_eV": 0.59, "dft_eV": 0.61, "difference_as_percent_of_the_gap": 0.9}, "(0/−1)": {"VASP_eV": 1.77, "dft_eV": 1.77, "difference_as_percent_of_the_gap": -0.1}}, "formation_energy_from_the_elements_in_mid_gap": {"VASP_eV": 3.58, "dft_eV": 3.62, "difference_as_percent": 0.9}, "search_by_charge": {"+2": "It found no state more than 0.05 eV lower.", "+1": "It found no state more than 0.05 eV lower.", "0": "It found no state more than 0.05 eV lower.", "−1": "It found no state more than 0.05 eV lower."}}, "g0w0": {"method": "Our DFT code ran G₀W₀ from r²SCAN, without spin–orbit coupling, on the host's own cell, with a k-mesh of 4×4×3, and on the defect's closed shells, with the supercell's 48 sites and one k-point. A closed shell's quasiparticle gives the level with the atoms held, and our own code corrects that for the cell's size, taking its charge as a point. VASP's energy of the relaxation that follows is added where an electron leaves, and subtracted where one arrives. A level that takes several electrons at once is the mean of its steps. These levels weren't converged in the cell's size or checked against measurements, and a d or f level can depend strongly on the functional from which G₀W₀ starts.", "host's_gap_eV": 2.04, "levels": {"(+1/0)": {"r²SCAN's_level_as_percent_of_HSE06's_gap": 32, "G₀W₀'s_level_above_its_valence_band_eV": 0.69, "as_percent_of_its_gap": 34, "steps": [{"from_charge": 0, "to_charge": 1, "G₀W₀'s_level_with_the_atoms_held_eV": 0.6, "r²SCAN's_relaxation_energy_eV": 0.08, "change_in_a_larger_supercell_eV": 0.01}]}, "(0/−1)": {"r²SCAN's_level_as_percent_of_HSE06's_gap": 96, "G₀W₀'s_level_above_its_valence_band_eV": 1.87, "as_percent_of_its_gap": 92, "steps": [{"from_charge": 0, "to_charge": -1, "G₀W₀'s_level_with_the_atoms_held_eV": 2.02, "r²SCAN's_relaxation_energy_eV": 0.15}]}}}}, "HSE06": {"method": {"name": "HSE06 supercell at one k-point, with the atoms relaxed from where r²SCAN left them after a search in PBEsol, and corrected for its size, with r²SCAN's changes of energy in a larger supercell of 96 atoms at four k-points", "program": "Our DFT code, after the semilocal runs in VASP 6.6.1, with our own scripts for the search, the relaxations and the size correction", "known_error": "As it's run here, against 33 measured levels of 4d and 5d metals on a site (21 in Si or Ge), this method was 0.12 eV off on average, or 10% of the gap (32% at worst), and mostly too high, where guessing mid-gap is 26% off. Any that it didn't find in the gap (6) count as at its edge. That passed our mark. The tests of the method as it's run here weren't blind: the calculation, and our rules for which values count, were refined after results on those cases had been seen, though nothing was fitted to them."}, "values": {"host_band_gap_eV": 1.85, "stable_charges": [2, 1, 0, -1], "transition_levels": [{"charges": "+2/+1", "above_valence_band_eV": 0.02, "below_conduction_band_eV": 1.82}, {"charges": "+1/0", "above_valence_band_eV": 0.55, "below_conduction_band_eV": 1.3}, {"charges": "0/-1", "above_valence_band_eV": 1.76, "below_conduction_band_eV": 0.08}], "capture_of_a_carrier": {"check_of_the_relaxation_energy": {"method": "r²SCAN in VASP, on its own structures, corrected for each cell's size", "in_the_first_supercell_at_one_k_point_eV": 0.09, "in_96_atoms_with_four_k_points_eV": 0.08}, "charge_before": 1, "captures": "electron", "zero_phonon_line_eV": 1.3, "relaxation_energy_eV": 0.08, "mean_phonon_energy_meV": null, "huang_rhys_factor": null, "classical_barrier_to_nonradiative_capture_eV": null, "emission_peak_if_radiative_eV": 1.22, "emission_width_at_300_K_eV": 0.15}}}, "DD-RSH-CAM": {"method": {"name": "DD-RSH-CAM supercell at one k-point, with the atoms relaxed from where r²SCAN left them after a search in PBEsol, and corrected for its size, with r²SCAN's changes of energy in a larger supercell of 96 atoms at four k-points", "program": "Our DFT code, after the semilocal runs in VASP 6.6.1, with our own scripts for the search, the relaxations and the size correction", "known_error": "As it's run here, against 31 measured levels of 4d and 5d metals on a site (21 in Si or Ge), this method was 0.17 eV off on average, or 13% of the gap (32% at worst), and mostly too high, where guessing mid-gap is 25% off. Any that it didn't find in the gap (6) count as at its edge. That passed our mark. It gave no value for 2 more. The tests of the method as it's run here weren't blind: the calculation, and our rules for which values count, were refined after results on those cases had been seen, though nothing was fitted to them."}, "values": {"host_band_gap_eV": 2.01, "stable_charges": [2, 1, 0, -1], "transition_levels": [{"charges": "+2/+1", "above_valence_band_eV": 0.11, "below_conduction_band_eV": 1.9}, {"charges": "+1/0", "above_valence_band_eV": 0.58, "below_conduction_band_eV": 1.44}, {"charges": "0/-1", "above_valence_band_eV": 1.81, "below_conduction_band_eV": 0.2}], "capture_of_a_carrier": {"check_of_the_relaxation_energy": {"method": "r²SCAN in VASP, on its own structures, corrected for each cell's size", "in_the_first_supercell_at_one_k_point_eV": 0.09, "in_96_atoms_with_four_k_points_eV": 0.08}, "charge_before": 1, "captures": "electron", "zero_phonon_line_eV": 1.44, "relaxation_energy_eV": 0.08, "mean_phonon_energy_meV": null, "huang_rhys_factor": null, "classical_barrier_to_nonradiative_capture_eV": null, "emission_peak_if_radiative_eV": 1.36, "emission_width_at_300_K_eV": 0.15}}}}, "agreement": "The functionals r²SCAN, HSE06 and DD-RSH-CAM agree that this defect can turn positive (a donor level) or negative (an acceptor level), and that it is stable at a charge of +2, +1, 0 and −1. A level counts here however deep it is, and needn't dope the crystal. Of the levels that can be compared, (0/−1) differs most: r²SCAN, HSE06 and DD-RSH-CAM put it 96%, 95% and 90% of the way up their gaps, and differ by 6% of the gap. These results aren't independent: the hybrids start from r²SCAN's structures and spins, or from each other's, and try no other charge, and r²SCAN takes HSE06's band edges.", "formation_energy_from_the_elements_in_mid_gap": {"about": "The guest comes from its element at 0 K, and any atom that it replaces returns to its own, so no compound limits their chemical potentials. The Fermi level is in the middle of HSE06's gap, and each method has its own lowest charge there. The elements have r²SCAN's structures and magnetic orders in each method, but for weak moments and moves worth under 0.05 eV, and any change that r²SCAN found in a larger supercell is added in each. Unless it's noted otherwise, the r²SCAN and rev-vdW-DF2 values are VASP's, shifted by our DFT code's difference from it on single points in r²SCAN. The HSE06 value comes from the same code and supercells as its levels, with no dispersion forces. The rev-vdW-DF2 value comes from single points in VASP on r²SCAN's structures and spins, at each charge within 0.5 eV of the lowest in r²SCAN. HSE06's and rev-vdW-DF2's formation energies haven't been checked against measurements. HSE06's value rests on elemental Re, and a hybrid is poorly suited to a metal with partly filled d bands.", "r²SCAN": {"program": "VASP, shifted towards our DFT code", "charge": 0, "energy_eV": 3.62}, "HSE06": {"program": "our DFT code", "charge": 0, "energy_eV": 3.65, "by_charge_with_fermi_level_at_valence_band_top_eV": {"+2": 3.08, "+1": 3.1, "0": 3.65, "−1": 5.41}}, "rev-vdW-DF2": {"program": "VASP, shifted towards our DFT code", "charge": 0, "energy_eV": 3.66}, "agreement": {"on_the_sign": "they agree", "spread_eV": 0.04, "spread_as_percent_of_the_mean_size": 1}}, "explaining_quantities": {"about": "These are for the first supercell, and the charges that came out stable, except those whose energy is only an estimate. Each functional relaxes from the last one's structure, and stops once it's predicted to gain under 8 meV more (16 in r²SCAN, after its first step), so distances may be a few hundredths of an Å off its own minimum, or still the last one's. One k-point can split bonds that should be equal, by as much as 6% for a soft centre in a narrow gap, and so a splitting of that size doesn't show a real distortion. A guest's move off its site may be false too. Orbitals are Kohn–Sham ones at the supercell's one k-point, which misses the band edges, and count from that functional's own valence-band top with no correction for the cell's charge, so they aren't transition levels. The nearest atoms needn't all be bonded.", "host_band_edges_on_r²SCAN's_structure_with_the_mean_potentials_aligned": {"r²SCAN": {"valence_band_top_eV": 0.0, "conduction_band_bottom_eV": 1.45}, "HSE06": {"valence_band_top_eV": -0.2, "conduction_band_bottom_eV": 1.65}}, "host_static_permittivity_in_r²SCAN_principal_values": [11.8, 11.8, 11.8], "r²SCAN": {"moments_and_shares": "within VASP's atomic spheres", "nearest_atoms_of_the_replaced_atom_Å": {"As": [2.45, 2.45, 2.46, 2.45]}, "by_charge": {"+2": {"nearest_atoms_Å": {"As": [2.4, 2.41, 2.42, 2.42]}, "guest_off_its_site_Å": 0.03, "largest_move_of_a_host_atom_Å": 0.09, "the_cell's_moment_μB": 2, "moment_on_the_guest_μB": 1.44, "highest_filled_orbital": {"eV": -0.35, "percent_on_the_guest": 14}, "lowest_empty_orbital": {"eV": 0.42, "percent_on_the_guest": 63}}, "+1": {"nearest_atoms_Å": {"As": [2.41, 2.41, 2.41, 2.42]}, "guest_off_its_site_Å": 0.03, "largest_move_of_a_host_atom_Å": 0.07, "the_cell's_moment_μB": 1, "moment_on_the_guest_μB": 0.78, "highest_filled_orbital": {"eV": 0.25, "percent_on_the_guest": 61}, "lowest_empty_orbital": {"eV": 0.63, "percent_on_the_guest": 71}}, "0": {"nearest_atoms_Å": {"As": [2.4, 2.41, 2.41, 2.42]}, "guest_off_its_site_Å": 0.02, "largest_move_of_a_host_atom_Å": 0.06, "the_cell's_moment_μB": 0, "highest_filled_orbital": {"eV": 0.45, "percent_on_the_guest": 70}, "lowest_empty_orbital": {"eV": 1.58, "percent_on_the_guest": 51}}, "-1": {"nearest_atoms_Å": {"As": [2.4, 2.41, 2.42, 2.42]}, "guest_off_its_site_Å": 0.09, "largest_move_of_a_host_atom_Å": 0.1, "the_cell's_moment_μB": 1, "moment_on_the_guest_μB": 0.48, "highest_filled_orbital": {"eV": 1.29, "percent_on_the_guest": 53}, "lowest_empty_orbital": {"eV": 1.83, "percent_on_the_guest": 51}}}}, "HSE06": {"moments_and_shares": "Hirshfeld's and Voronoi's, in our DFT code", "nearest_atoms_of_the_replaced_atom_Å": {"As": [2.45, 2.45, 2.46, 2.45]}, "by_charge": {"+2": {"nearest_atoms_Å": {"As": [2.39, 2.39, 2.4, 2.4]}, "guest_off_its_site_Å": 0.03, "largest_move_of_a_host_atom_Å": 0.08, "the_cell's_moment_μB": 2, "moment_on_the_guest_μB": 1.42, "highest_filled_orbital": {"eV": -0.41, "percent_on_the_guest": 6}, "lowest_empty_orbital": {"eV": 0.83, "percent_on_the_guest": 46}}, "+1": {"nearest_atoms_Å": {"As": [2.39, 2.4, 2.4, 2.41]}, "guest_off_its_site_Å": 0.02, "largest_move_of_a_host_atom_Å": 0.07, "the_cell's_moment_μB": 1, "moment_on_the_guest_μB": 0.76, "highest_filled_orbital": {"eV": 0.05, "percent_on_the_guest": 39}, "lowest_empty_orbital": {"eV": 1.11, "percent_on_the_guest": 52}}, "0": {"nearest_atoms_Å": {"As": [2.39, 2.39, 2.4, 2.4]}, "guest_off_its_site_Å": 0.01, "largest_move_of_a_host_atom_Å": 0.07, "the_cell's_moment_μB": 0, "highest_filled_orbital": {"eV": 0.26, "percent_on_the_guest": 45}, "lowest_empty_orbital": {"eV": 1.98, "percent_on_the_guest": 32}}, "-1": {"nearest_atoms_Å": {"As": [2.39, 2.4, 2.4, 2.41]}, "guest_off_its_site_Å": 0.1, "largest_move_of_a_host_atom_Å": 0.12, "the_cell's_moment_μB": 1, "moment_on_the_guest_μB": 0.53, "highest_filled_orbital": {"eV": 1.24, "percent_on_the_guest": 36}, "lowest_empty_orbital": {"eV": 2.23, "percent_on_the_guest": 32}}}}, "DD-RSH-CAM": {"moments_and_shares": "Hirshfeld's and Voronoi's, in our DFT code", "nearest_atoms_of_the_replaced_atom_Å": {"As": [2.45, 2.45, 2.45, 2.45]}, "by_charge": {"+2": {"nearest_atoms_Å": {"As": [2.4, 2.4, 2.41, 2.41]}, "guest_off_its_site_Å": 0.04, "largest_move_of_a_host_atom_Å": 0.08, "the_cell's_moment_μB": 2, "moment_on_the_guest_μB": 1.55, "highest_filled_orbital": {"eV": -0.4, "percent_on_the_guest": 3}, "lowest_empty_orbital": {"eV": 1.03, "percent_on_the_guest": 46}}, "+1": {"nearest_atoms_Å": {"As": [2.39, 2.4, 2.4, 2.4]}, "guest_off_its_site_Å": 0.03, "largest_move_of_a_host_atom_Å": 0.08, "the_cell's_moment_μB": 1, "moment_on_the_guest_μB": 0.82, "highest_filled_orbital": {"eV": 0.02, "percent_on_the_guest": 37}, "lowest_empty_orbital": {"eV": 1.27, "percent_on_the_guest": 51}}, "0": {"nearest_atoms_Å": {"As": [2.39, 2.39, 2.39, 2.4]}, "guest_off_its_site_Å": 0.02, "largest_move_of_a_host_atom_Å": 0.07, "the_cell's_moment_μB": 0, "highest_filled_orbital": {"eV": 0.17, "percent_on_the_guest": 41}, "lowest_empty_orbital": {"eV": 2.09, "percent_on_the_guest": 30}}, "-1": {"nearest_atoms_Å": {"As": [2.39, 2.39, 2.4, 2.4]}, "guest_off_its_site_Å": 0.11, "largest_move_of_a_host_atom_Å": 0.12, "the_cell's_moment_μB": 1, "moment_on_the_guest_μB": 0.56, "highest_filled_orbital": {"eV": 1.21, "percent_on_the_guest": 34}, "lowest_empty_orbital": {"eV": 2.35, "percent_on_the_guest": 31}}}}}, "structure": {"host": {"relaxed_in": "r²SCAN", "relaxed_by": "our DFT code", "cell": {"a": 4.014, "c": 5.669}, "sites": [["Ga", "1a", 0, 0, 0], ["Al", "1c", 0.5, 0.5, 0.5], ["As", "2g", 0, 0.5, 0.2507]], "starting_structure": "an ordered model of a disordered alloy, made by putting other elements into a structure from the Materials Project or the Crystallography Open Database and relaxing it with the learned potential PET-OMat"}, "defect_in_r²SCAN": {"supercell_vectors_Å": [[-4.014, -8.028, -5.669], [4.014, -8.028, 5.669], [-8.028, 4.014, 5.669]], "the_16_nearest_atoms_from_the_guest_by_charge_Å": {"+2": [["As", 1.95, -0.01, -1.41], ["As", -1.96, 0.0, -1.41], ["As", 0.0, -2.0, 1.36], ["As", -0.01, 2.0, 1.37], ["Ga", 2.06, 1.98, 2.82], ["Ga", 2.06, -1.99, 2.82], ["Ga", -2.06, 1.98, 2.84], ["Al", 4.03, -0.02, 0.02], ["Al", -4.04, -0.01, 0.03], ["Ga", -2.06, -2.01, 2.84], ["Al", 0.02, 4.06, -0.08], ["Al", 0.0, -4.06, -0.08], ["Ga", 1.97, -2.07, -2.89], ["Ga", -1.97, 2.07, -2.89], ["Ga", -1.98, -2.07, -2.89], ["Ga", 2.0, 2.06, -2.89]], "+1": [["As", -1.95, 0.0, -1.41], ["As", 1.94, -0.01, -1.43], ["As", -0.02, 1.98, 1.38], ["As", -0.01, -1.99, 1.37], ["Ga", 2.03, 1.98, 2.81], ["Ga", 2.03, -2.0, 2.81], ["Al", 4.01, -0.02, 0.01], ["Ga", -2.05, 1.99, 2.82], ["Al", -4.02, -0.01, 0.01], ["Ga", -2.05, -2.01, 2.83], ["Al", 0.01, 4.03, -0.07], ["Ga", -1.98, 2.04, -2.87], ["Ga", 1.97, -2.05, -2.88], ["Al", -0.01, -4.05, -0.07], ["Ga", 2.0, 2.03, -2.88], ["Ga", -2.0, -2.05, -2.88]], "0": [["As", -1.96, -0.01, -1.39], ["As", 1.96, 0.0, -1.39], ["As", 0.0, 1.98, 1.38], ["As", 0.0, -1.99, 1.37], ["Ga", 2.02, 2.0, 2.82], ["Ga", -2.01, 2.0, 2.83], ["Ga", 2.01, -2.01, 2.82], ["Ga", -2.0, -2.01, 2.83], ["Al", -4.01, 0.0, 0.01], ["Al", 4.02, -0.01, 0.0], ["Ga", -1.99, 2.01, -2.85], ["Ga", 1.99, -2.01, -2.85], ["Al", 0.02, 4.02, -0.04], ["Ga", -1.99, -2.02, -2.86], ["Ga", 2.01, 2.0, -2.86], ["Al", 0.0, -4.03, -0.04]], "-1": [["As", 0.06, 1.92, 1.44], ["As", 0.07, -1.92, 1.44], ["As", 2.06, -0.01, -1.26], ["As", -2.02, 0.0, -1.32], ["Ga", -1.97, -2.01, -2.75], ["Ga", -1.97, 2.01, -2.75], ["Ga", 2.05, -1.99, -2.73], ["Ga", 2.06, 1.98, -2.74], ["Al", 0.05, -3.99, 0.08], ["Al", 0.04, 3.99, 0.08], ["Al", -4.02, 0.01, 0.09], ["Ga", -1.93, -2.0, 2.9], ["Ga", -1.93, 2.01, 2.9], ["Ga", 2.04, 2.02, 2.9], ["Ga", 2.04, -2.01, 2.9], ["Al", 4.1, 0.0, 0.09]]}}}, "notes": {"on all the methods": ["Charges from +4 to −4 were calculated, in a supercell of 48 atoms whose images lie 10.6 Å apart. There, at one mean-value k-point, away from Γ, VASP relaxed 66 defect structures with PBEsol, and then, with r²SCAN, the best at each charge that the defect held. A relaxation stops, often at its first step in the second functional, once it is predicted to gain under 4 meV more in the first or 8 meV in the second (16 after its first step), and that gain is counted. One that runs out of steps may have up to 50 meV left. The size correction (after Kumagai and Oba) uses a static permittivity of 11.8. Of the structures in PBEsol, 20 began from random distortions, at charges of +2, +1, 0, −1 and −2. Where PBEsol left other forms near the best there, the lowest few were relaxed in r²SCAN too. Last, three in PBEsol began from the best structure of a nearby charge. That stage found no clearly lower state that is counted.", "Only the nearest neighbours are listed, so longer bonds may be left out.", "Every value leaves out spin–orbit coupling, which in r²SCAN narrows the host's gap by 0.10 eV (7%). It is strong in the 5d shell of Re, so any level or spin that involves that shell is less sure.", "The host was relaxed with its symmetry kept. On a coarser k-mesh that both codes took, VASP's gap with the supercell's PAW files differs from our DFT code's in HSE06 by −0.003 eV (−0.2%), and in DD-RSH-CAM by −0.003 eV (−0.2%).", "DD-RSH-CAM's share of exact exchange comes from the electronic permittivity in r²SCAN, and wasn't made self-consistent. Fitted to the screening in the random-phase approximation on r²SCAN's bands, its inverse range is 1.20 Å⁻¹.", "The search can still miss a lower structure. In 91 settled defects of a random sample, twelve further random starting structures at each charge that they held lowered the least energy at some Fermi level by over 0.1 eV in 11, in r²SCAN's first supercell. The median of those falls was 0.4 eV (17% of the gap), and the largest 1.9 eV. Counting unstable charges too, 27 of 424 states fell by over 0.1 eV. This record's values include no such further random structures.", "To scale any error here, 0.1 eV is 5.4% of this crystal's gap in HSE06. The tests and other runs of ours that the methods' notes cite mostly used earlier builds of the programs."], "on r²SCAN": ["Aligned by the mean electrostatic potential, HSE06's valence-band top lies 0.20 eV below r²SCAN's, and its conduction-band bottom 0.19 eV above r²SCAN's, whose gap is 1.45 eV with the supercell's settings. Unless it is said below, a deep level stays put while those edges move, so its depth changes by that edge's shift.", "With r²SCAN, VASP also relaxed the states that are stable or nearly so in a larger supercell, of 96 atoms whose images lie 13.9 Å apart, and corrected them likewise. That changed their energies by +0.11 eV at +2, +0.09 eV at +1, +0.10 eV at 0 and +0.10 eV at −1. In that cell they and the perfect crystal were last relaxed with four k-points in place of one, which by itself changed their energies by up to 0.10 eV. The results include those changes, while the structures and the relaxation that follows a capture are the first cell's. Any other charge takes the change of the nearest one that was repeated. Counting from the valence-band top, the first cell alone gave (+2/+1) at 0.14 eV; (+1/0) at 0.58 eV; (0/−1) at 1.76 eV. A still larger cell might move the formation energy by up to as much again, either way.", "At a charge of +2, with two unpaired electrons and 80% of the atoms' spin on one Re, it has 4 As at 2.41 Å, where Al had 4 As at 2.45 Å. At a charge of +1, with one unpaired electron and 85% of the atoms' spin on one Re, it has 4 As at 2.41 Å, where Al had 4 As at 2.45 Å. At a charge of 0, it has 4 As at 2.41 Å, where Al had 4 As at 2.45 Å. At a charge of −1, with one unpaired electron and 70% of the atoms' spin on one Re, it has 4 As at 2.41 Å, where Al had 4 As at 2.45 Å.", "These energies put the crystal 4 meV per atom above its competing phases of other formulas, which is within the functional's error, so it is taken as level with them, which narrows the chemical potentials' range or fixes them.", "At a charge of +1 the defect can capture an electron from the conduction-band bottom, which frees 1.26 eV. The atoms then move, by 1.0 amu^½ Å in mass-weighted distance, and give 0.09 eV to phonons, so the emission peaks at 1.16 eV. Of that relaxation, 0.03 eV is the correction for the cell's size, mostly for the ions' polarisation beyond it. The motion and its forces are only those within the cell. They relax too little within the cell for the phonons' energy to be told from noise, but by a classical estimate the band is 0.16 eV wide at half its height at 300 K. As it came, that energy is 30 meV, for a Huang–Rhys factor of 3.1, which is only for information. The two states' parabolas cross 3.6 eV up, which is the classical barrier to capture without light. Any error in HSE06's gap passes into these energies. This isn't the light of a transition within Re's own d or f shells, which wasn't calculated. With so little relaxation the barrier can't be told from noise either. In our tests of an earlier version of this method in GaN, emission peaks were 0.15 to 0.9 eV too low, or 4 to 26% of its gap.", "Where Re has a partly filled d or f shell, its levels are less sure, since r²SCAN misplaces such a shell. That near the valence-band top, and at so high a charge, (+2/+1) may not lie in the gap at all, given the error of the correction for the cell's size.", "With the Fermi level at the valence-band top, the formation energy is 3.40 eV at a charge of +4 and 11.66 eV at −4. By these runs those charges are never stable, and in a larger cell the defect may not keep them.", "At a charge of +3, −2 and −3, where it isn't stable, the last carriers may be the band's own, which only so small a cell holds near the defect. The level (+2/+1) lies inside r²SCAN's own valence band, and would leave the gap if it moved with that edge to HSE06's. The level (0/−1) lies inside r²SCAN's own conduction band, and would leave the gap if it moved with that edge to HSE06's. The level (0/−1) lies so near the conduction-band bottom that the charge −1 may not be stable.", "The chemical potentials rest on energies at 0 K in r²SCAN, by our DFT code, of the elements, the host and any competing phases, each relaxed within its symmetry and searched for lower magnetic states in small cells. Those phases were picked from lists of known and predicted crystals by earlier calculations and learned potentials' estimates, so one may have been missed. Unmeasured cells that seem to be only the host with a little of the guest weren't counted.", "The potentials depend on a compound of which our lists have no measured structure. If it isn't really so stable, the defect would usually cost less."], "on HSE06": ["Our DFT code then relaxed the perfect cell and ten of the defect's structures in HSE06, on the same lattice. The perfect cell's atoms hardly moved. The valence-band top and the gap of 1.85 eV are HSE06's by our DFT code for the crystal's own cell, whose atoms were relaxed likewise, but on a k-mesh and with its symmetry kept. That hardly changed the gap.", "At each structure's end our DFT code searched for a lower electronic state, with the net spin free. The atoms were held in that search, so it can miss a state that is lower only once they have moved. For the states that count it found none more than 0.03 eV lower.", "With r²SCAN, VASP also relaxed the states that are stable or nearly so in a larger supercell, of 96 atoms whose images lie 13.9 Å apart, and corrected them likewise. That changed their energies by +0.11 eV at +2, +0.09 eV at +1, +0.10 eV at 0 and +0.10 eV at −1. In that cell they and the perfect crystal were last relaxed with four k-points in place of one, which by itself changed their energies by up to 0.10 eV. HSE06 wasn't run in that cell, and its energies at those charges are given the same changes. Any other charge takes the change of the nearest one that was repeated.", "As the Fermi level rises through the gap, the defect's charge goes from +2 to +1, then 0, then −1. (+2/+1) lies 0.02 eV above the valence-band top and 1.82 eV below the conduction-band bottom. (+1/0) lies 0.55 eV above the valence-band top and 1.30 eV below the conduction-band bottom. (0/−1) lies 1.76 eV above the valence-band top and 0.08 eV below the conduction-band bottom.", "Counting from the valence-band top, the study from r²SCAN's energies, in the same gap, has (+2/+1) at 0.12 eV; (+1/0) at 0.59 eV; (0/−1) at 1.77 eV.", "At a charge of +2, with two unpaired electrons and 71% of the atoms' spin on one Re, it has 4 As at 2.40 Å, where Al had 4 As at 2.45 Å. At a charge of +1, with one unpaired electron and 76% of the atoms' spin on one Re, it has 4 As at 2.40 Å, where Al had 4 As at 2.45 Å. At a charge of 0, it has 4 As at 2.40 Å, where Al had 4 As at 2.45 Å. At a charge of −1, with one unpaired electron and 53% of the atoms' spin on one Re, it has 4 As at 2.40 Å, where Al had 4 As at 2.45 Å.", "The defect's own relaxation in HSE06 gained 0.02 eV at +4, 0.01 eV at +3, 0.00 eV at +2, 0.00 eV at +1, 0.00 eV at 0, 0.00 eV at −1, 0.01 eV at −2, 0.01 eV at −3 and 0.01 eV at −4.", "At a charge of +1 the defect can capture an electron from the conduction-band bottom, which frees 1.30 eV. The atoms then move, by 0.9 amu^½ Å in mass-weighted distance, and give 0.08 eV to phonons, so the emission peaks at 1.22 eV. Of that relaxation, 0.03 eV is the correction for the cell's size, mostly for the ions' polarisation beyond it. The motion and its forces are only those within the cell. They relax too little within the cell for the phonons' energy to be told from noise, but by a classical estimate the band is 0.15 eV wide at half its height at 300 K. As it came, that energy is 33 meV, for a Huang–Rhys factor of 2.4, which is only for information. The two states' parabolas cross 4.9 eV up, which is the classical barrier to capture without light. Any error in HSE06's gap passes into these energies. This isn't the light of a transition within Re's own d or f shells, which wasn't calculated. With so little relaxation the barrier can't be told from noise either. This hybrid's light, as it's calculated here, wasn't checked against measurement.", "Where Re has a partly filled d or f shell, its levels are less sure, since its starting structures and spins come from semilocal functionals, and a hybrid too can misplace such a shell. That near the valence-band top, and at so high a charge, (+2/+1) may not lie in the gap at all, given the error of the correction for the cell's size.", "The level (0/−1) lies so near the conduction-band bottom that the charge −1 may not be stable."], "on DD-RSH-CAM": ["Our DFT code then relaxed the perfect cell and ten of the defect's structures in DD-RSH-CAM, on the same lattice. The perfect cell's atoms moved by up to 0.01 Å, which gained 0.01 eV, and the defect's structures were given the same moves beforehand. The valence-band top and the gap of 2.01 eV are DD-RSH-CAM's by our DFT code for the crystal's own cell, whose atoms were relaxed likewise, but on a k-mesh and with its symmetry kept. That narrowed the gap by 0.01 eV. DD-RSH-CAM's share of exact exchange falls from 100% at short range to 10% at long range, which is the inverse of the crystal's electronic permittivity, and is half way between at 0.4 Å.", "At each structure's end our DFT code searched for a lower electronic state, with the net spin free. The atoms were held in that search, so it can miss a state that is lower only once they have moved. For the states that count it found none more than 0.03 eV lower.", "With r²SCAN, VASP also relaxed the states that are stable or nearly so in a larger supercell, of 96 atoms whose images lie 13.9 Å apart, and corrected them likewise. That changed their energies by +0.11 eV at +2, +0.09 eV at +1, +0.10 eV at 0 and +0.10 eV at −1. In that cell they and the perfect crystal were last relaxed with four k-points in place of one, which by itself changed their energies by up to 0.10 eV. DD-RSH-CAM wasn't run in that cell, and its energies at those charges are given the same changes. Any other charge takes the change of the nearest one that was repeated.", "As the Fermi level rises through the gap, the defect's charge goes from +2 to +1, then 0, then −1. (+2/+1) lies 0.11 eV above the valence-band top and 1.90 eV below the conduction-band bottom. (+1/0) lies 0.58 eV above the valence-band top and 1.44 eV below the conduction-band bottom. (0/−1) lies 1.81 eV above the valence-band top and 0.20 eV below the conduction-band bottom.", "Counting from the valence-band top, the study from r²SCAN's energies, in HSE06's gap of 1.8 eV, has (+2/+1) at 0.12 eV; (+1/0) at 0.59 eV; (0/−1) at 1.77 eV. That puts (+2/+1) 1.72 eV, (+1/0) 1.26 eV and (0/−1) 0.08 eV below HSE06's conduction-band bottom.", "At a charge of +2, with two unpaired electrons and 78% of the atoms' spin on one Re, it has 4 As at 2.40 Å, where Al had 4 As at 2.45 Å. At a charge of +1, with one unpaired electron and 81% of the atoms' spin on one Re, it has 4 As at 2.40 Å, where Al had 4 As at 2.45 Å. At a charge of 0, it has 4 As at 2.39 Å, where Al had 4 As at 2.45 Å. At a charge of −1, with one unpaired electron and 55% of the atoms' spin on one Re, it has 4 As at 2.40 Å, where Al had 4 As at 2.45 Å.", "In DD-RSH-CAM some of the charge is in a band at a charge of +3, so that state is left out.", "The defect's own relaxation in DD-RSH-CAM gained 0.02 eV at +4, 0.00 eV at +2, 0.00 eV at +1, 0.01 eV at 0, 0.01 eV at −1, 0.02 eV at −2, 0.01 eV at −3 and 0.01 eV at −4.", "At a charge of +1 the defect can capture an electron from the conduction-band bottom, which frees 1.44 eV. The atoms then move, by 0.9 amu^½ Å in mass-weighted distance, and give 0.08 eV to phonons, so the emission peaks at 1.36 eV. Of that relaxation, 0.03 eV is the correction for the cell's size, mostly for the ions' polarisation beyond it. The motion and its forces are only those within the cell. They relax too little within the cell for the phonons' energy to be told from noise, but by a classical estimate the band is 0.15 eV wide at half its height at 300 K. As it came, that energy is 32 meV, for a Huang–Rhys factor of 2.4, which is only for information. The two states' parabolas cross 5.9 eV up, which is the classical barrier to capture without light. Any error in DD-RSH-CAM's gap passes into these energies. This isn't the light of a transition within Re's own d or f shells, which wasn't calculated. With so little relaxation the barrier can't be told from noise either. This hybrid's light, as it's calculated here, wasn't checked against measurement.", "Where Re has a partly filled d or f shell, its levels are less sure, since its starting structures and spins come from semilocal functionals, and a hybrid too can misplace such a shell. That near the valence-band top, and at so high a charge, (+2/+1) may not lie in the gap at all, given the error of the correction for the cell's size."]}, "run_times": ["HSE06 single point, with a search for lower states, in our DFT code (48 atoms): 12 s on one H200.", "HSE06 relaxation, with a search for lower states, in our DFT code (48 atoms): 17 s on one H200.", "HSE06 band edges of the host in our DFT code, 2 runs (4 atoms): 5 to 9 s each on 16 vCPUs (AMD EPYC).", "HSE06 relaxation of the host's own cell in our DFT code (4 atoms): 9 s on 8 vCPUs (AMD EPYC).", "HSE06 relaxation, with a search for lower states, in our DFT code, 10 runs (48 atoms): 297 to 1,633 s each on 8 vCPUs (AMD EPYC, Intel Xeon).", "DD-RSH-CAM single point, with a search for lower states, in our DFT code (48 atoms): 21 s on one H200.", "DD-RSH-CAM relaxation, with a search for lower states, in our DFT code (48 atoms): 13 s on one H100.", "DD-RSH-CAM band edges of the host in our DFT code, 2 runs (4 atoms): 5 to 10 s each on 16 vCPUs (AMD EPYC).", "DD-RSH-CAM relaxation of the host's own cell in our DFT code (4 atoms): 11 s on 8 vCPUs (AMD EPYC).", "DD-RSH-CAM relaxation, with a search for lower states, in our DFT code, 10 runs (48 atoms): 351 to 1,341 s each on 8 vCPUs (AMD EPYC, Intel Xeon).", "HSE06 single point, with a search for lower states, in our DFT code (48 atoms): 82 s on 8 vCPUs (AMD EPYC).", "DD-RSH-CAM single point, with a search for lower states, in our DFT code (48 atoms): 168 s on 8 vCPUs (AMD EPYC).", "HSE06 single point of a reference in our DFT code, 2 runs (1 to 2 atoms): 9 to 20 s each on 8 vCPUs (AMD EPYC).", "r²SCAN single point, with a search for lower states, in our DFT code, 5 runs (48 atoms): 42 to 193 s each on 8 vCPUs (AMD EPYC, Intel Xeon).", "r²SCAN single point of a reference in our DFT code, 2 runs (1 to 2 atoms): 3 to 13 s each on 8 vCPUs (AMD EPYC, Intel Xeon).", "G₀W₀ of the host in our DFT code (4 atoms): 8 s on 16 vCPUs (AMD EPYC).", "G₀W₀ of a doped supercell in our DFT code (48 atoms): 51 s on 16 vCPUs (AMD EPYC)."]}